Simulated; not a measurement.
{"formula": "YZrRu2", "space_group": "P4/mmm", "property": "orbital make-up of the electronic states", "method": {"name": "r²SCAN, with Löwdin's projections of the states", "program": "our DFT code", "known_error": "In our tests on 61 crystals, our DFT code and VASP agreed within 0.05 eV on a centre and 1 point on a share nine times in ten, but another choice of orbitals often changes a share by 10 to 60% of itself, and typically moves a centre by 0.1 eV, or by 0.3 for an early metal's d and 0.7 for a metal's p."}, "notes": ["Our DFT code projects the states on free atoms' orbitals, made orthogonal by Löwdin's method, and our own script averages over energy, so counts and shares are approximate.", "A shell's centre is the mean energy of the middle 80% of its filled states, over all its element's atoms, and its marks are the means around their 10% and 90% points. Its count includes its share of the bonds, so a formally empty shell has one too.", "Energies are from the Fermi level, and states are counted down to −12 eV, or −17 for Y 4d and Zr 4d. A shell may have gaps between its marks, so its centre is a mean and needn't be a level. Weight in a distant band can pull a mark far out, and the centre too.", "Densities of states are of both spins, and are converged to about 5%, except beside narrow peaks and in dips. Those at the Fermi level are averaged over about 0.1 eV, so beside a steep edge they take in its tail.", "The rest of the states lies in shells that aren't named, such as most elements' outer s, or in no orbital, as between the atoms. Most metals' empty p shells aren't projected on, so their neighbours' counts and shares take in part of that weight.", "The d shell of Y is wide enough to take in part of the neighbours' states, so its weight in the filled states and at the Fermi level can be too high."], "caution": "The crystal's structure or ground state is in some doubt; see the notes after the results.", "values": {"filled_shells": {"Y 4d": {"electrons_per_atom": 2.1, "centre_eV": -1.97, "lower_mark_eV": -3.5, "upper_mark_eV": -0.5}, "Zr 4d": {"electrons_per_atom": 2.9, "centre_eV": -2.39, "lower_mark_eV": -3.6, "upper_mark_eV": -0.7}, "Ru 4d": {"electrons_per_atom": 7.4, "centre_eV": -1.9, "lower_mark_eV": -3.3, "upper_mark_eV": -0.7}}, "states_at_the_fermi_level_per_eV_per_atom": 0.38, "mean_states_per_eV_per_atom_in_ranges_from_the_fermi_level": {"−1.5 to 0 eV": 1.31, "−0.3 to 0 eV": 0.48, "0 to 0.3 eV": 0.32, "0 to 1.5 eV": 0.41}, "shares_at_the_fermi_level_percent": {"Ru 4d": 41, "Y 4d": 17, "Zr 4d": 16, "the rest": 26}, "states_at_the_fermi_level_per_eV_per_atom_of_its_element": {"Y 4d": 0.26, "Zr 4d": 0.24, "Ru 4d": 0.31}}, "structure": {"cell": {"a": 3.308, "c": 6.724}, "sites": [["Y", "1a", 0, 0, 0], ["Zr", "1b", 0, 0, 0.5], ["Ru", "2h", 0.5, 0.5, 0.2697]], "relaxed_in": "r²SCAN", "starting_structure": "a calculated one from the Open Quantum Materials Database"}, "ground_state": {"method": "r²SCAN", "program": "our DFT code", "energy_above_hull_meV_per_atom": 0, "magnetic_order": "none"}, "notes_on_the_results": {"notes": ["Within 1.5 eV of the Fermi level the density of states, per eV and atom and averaged over about 0.1 eV, is highest (2.10) at −1.10 eV. Within 1.5 eV of the Fermi level it is lowest (0.22) at +0.70 eV.", "The remaining notes are on the crystal's structure and ground state.", "Learned potentials relaxed some other structures of this formula and put them higher, and DFT didn't calculate them, so one may still be lower."]}, "run_times": {"this_property": ["Our DFT code, r²SCAN single point with density of states (4 atoms, 726 k-points, 4,000-point k-mesh for the density of states): 23 s on 4 vCPUs (AMD EPYC)."]}}